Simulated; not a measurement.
{"formula": "K4LiCe3Se8", "space_group": "R-3m", "property": "a calculation that gave no result", "of": {"calculation": "small strains"}, "method": {"name": "small strains, for the crystal as relaxed in r²SCAN+rVV10", "program": "The DFT code for the ground state"}, "notes": ["The remaining notes are on the crystal's structure and ground state.", "r²SCAN leaves the 4f electron of trivalent Ce at the Fermi level, which can make an insulator a metal. A partly filled 4f shell has several states in r²SCAN, and a calculation can end in one that is up to 0.1 eV per atom above the lowest.", "r²SCAN+rVV10 can give a metal moments that are too large, or that the real one lacks, and can choose the wrong order."], "caution": "The crystal's structure or ground state is in some doubt; see the notes after the results.", "structure": {"cell": {"a": 8.518, "c": 22.465}, "sites": [["K", "3a", 0, 0, 0], ["K", "9e", 0.5, 0, 0], ["Li", "3b", 0, 0, 0.5], ["Ce", "9d", 0.5, 0, 0.5], ["Se", "6c", 0, 0, 0.2378], ["Se", "18h", 0.1633, 0.8367, 0.0984]], "relaxed_in": "r²SCAN+rVV10", "starting_structure": "a calculated one from the Alexandria database"}, "ground_state": {"method": "r²SCAN+rVV10", "program": "dft", "energy_above_hull_meV_per_atom": 27, "magnetic_order": "ferromagnetic", "kind_of_order_is_decided_in_this_method": false}, "notes_on_the_results": {"notes": ["A strained cell's electrons did not reach self-consistency.", "The remaining notes are on the crystal's structure and ground state.", "The magnetic order is undecided, since the lowest states are too close to rank with confidence.", "The ground state's Fermi level lies less than 0.1 eV above a gap of about 0.7 eV, with 1 electron between them for every 16 atoms, and less than 0.1 eV below a gap of about 0.4 eV, with 2 holes between them for every 16 atoms."]}, "run_times": {"this_calculation": ["r²SCAN+rVV10 relaxation in a fixed cell for the elastic constants, with its SCF unconverged, 6 runs (16 atoms, 8×8×8 k-mesh, spin-polarised): 7.5 to 19 min each on 16 vCPUs (AMD EPYC), summing to 74 min.", "r²SCAN+rVV10 relaxation in a fixed cell for the elastic constants, 2 runs (16 atoms, 8×8×8 k-mesh, spin-polarised, 6 steps): 25 to 31 min each on 16 vCPUs (AMD EPYC).", "Together these used 35 vCPU-hours."]}}